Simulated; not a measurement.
{"formula": "Sc3SiN", "space_group": "Pm-3m", "property": "plasma frequency and Fermi velocity", "method": {"name": "r²SCAN", "program": "The DFT code and BoltzTraP2 26.3.1", "known_error": "In our tests on 28 metals, its plasma frequencies missed the measured ones by 13% in the median and were mostly too high, most of all in the magnets Fe and FeSn, at 1.7 and 2.6 times the measured."}, "notes": ["BoltzTraP2 interpolated the bands from 110 irreducible k-points. The sums over the Fermi surface are at 300 K, without spin–orbit coupling. The plasma frequency is Drude's, unscreened. All electrons are taken to have one mean free path λ, which isn't calculated. Correlations that make electrons heavier are left out."], "structure": {"cell": {"a": 4.331}, "sites": [["Sc", "3c", 0, 0.5, 0.5], ["Si", "1a", 0, 0, 0], ["N", "1b", 0.5, 0.5, 0.5]], "relaxed_in": "r²SCAN", "starting_structure": "a calculated one from the Alexandria database"}, "values": {"plasma_frequency_eV": 4.09, "rms_fermi_velocity_1e5_m_per_s": 4.4, "resistivity_times_mean_free_path_1e-16_ohm_m2": 13.0}, "ground_state": {"method": "r²SCAN", "program": "dft", "energy_above_hull_meV_per_atom": 81, "magnetic_order": "none"}, "notes_on_the_results": {"notes": ["On their own k-mesh, these sums have 0.54 states per eV and atom at the Fermi level."]}, "run_times": {"this_property": ["r²SCAN single point with band energies, 3 runs (5 atoms, 9×9×9 k-mesh): from 6 s (bands at 44 k-points) to 11 s (bands at 320 k-points) on 4 vCPUs (AMD EPYC), summing to 25 s.", "BoltzTraP2, band interpolation and Boltzmann transport, 2 runs (5 atoms, 5 bands): 3 s (44 irreducible k-points) and 4 s (110 irreducible k-points) on 4 vCPUs (AMD EPYC).", "Together these used 2.1 vCPU-minutes."]}}